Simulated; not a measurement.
{"formula": "La4Ni3O8", "space_group": "I4/mmm", "property": "a calculation that gave no result", "of": {"calculation": "a search for hops corrected in HSE06", "settings": {"ion": "La", "by": "vacancy", "directions": 1}}, "method": {"name": "a search for hops corrected in HSE06, for the crystal as relaxed in r²SCAN+U (U = 2.4 eV on Ni)", "program": "dft"}, "notes": ["The remaining notes are on the crystal's structure and ground state.", "In our tests on oxides, the gap in r²SCAN with a U missed measured ones by 0.5 eV on average, and was about as often too wide as too narrow.", "r²SCAN+U can choose the wrong magnetic order, or give one to a crystal that really has none."], "caution": "The crystal's structure or ground state is in some doubt; see the notes after the results.", "structure": {"cell": {"a": 4.026, "c": 25.648}, "sites": [["La", "4e", 0, 0, 0.2993], ["La", "4e", 0, 0, 0.4339], ["Ni", "2a", 0, 0, 0], ["Ni", "4e", 0, 0, 0.1196], ["O", "4c", 0, 0.5, 0], ["O", "4d", 0, 0.5, 0.25], ["O", "8g", 0, 0.5, 0.1252]], "relaxed_in": "r²SCAN+U (U = 2.4 eV on Ni)", "starting_structure": "a measured one from the Crystallography Open Database"}, "ground_state": {"method": "r²SCAN+U", "program": "dft", "energy_above_hull_meV_per_atom": 122, "magnetic_order": "antiferromagnetic"}, "notes_on_the_results": {"notes": ["No barrier is given for La by vacancies, since two of the vacancy's supercells ended in different magnetic states, whose atoms' moments, taken in order of size, differ by up to 1.1 μB. The search ran in the learned potential PET-OMat, in a supercell of 60 atoms that repeats every 8.1 Å, with the crystal's lattice held. The vacancy is made by removing La³⁺, against a uniform background charge. A real vacancy may take a lower charge than that. The lattice is r²SCAN+U's, and HSE06's own could give another barrier. r²SCAN+U by the DFT code ran first, and put the saddle that seems to limit the path at 3.60 eV above one form of the vacancy, which needn't be the lowest in r²SCAN+U, with no correction for the cell's size. That isn't HSE06's value. As the potential relaxes it, without DFT, the vacancy is lowest at La2. It is 2.20 eV higher at La1. Energies are counted from the vacancy's lowest form, and the potential's values, with the same correction for the cell's size, are in brackets. Those values and all of the potential's other figures below come from structures that the potential relaxed and DFT didn't. The vacancy's hop calculated in HSE06 is one from La2 to La2, of 4.03 Å along a, with its saddle at 3.06 eV (2.80). The potential's own energies, on structures that it relaxed and DFT didn't, give 2.80 eV. Taken as they stand, DFT's give a path in the ab plane at 3.06 eV, which includes −0.28 eV for the cell's size, from structures that the potential relaxed and DFT didn't. That figure fails a check, so it may be far off, and doesn't count as a value. In the supercell the potential has 3.08 eV for the saddle that limits its own easiest path, and on the same structures, with no atom moved, a second potential, MACE-MPA-0, has 3.73 eV.", "The remaining notes are on the crystal's structure and ground state.", "The lowest calculated mixture of competing phases rests on the fitted energy of Ni, with which that metal's compounds are usually off by 0.1 eV for each of its atoms, and seldom by over 0.3. Alloys and other metal-rich compounds of Ni are left out in r²SCAN+U, and one of them might lower the mixture."]}, "run_times": {"this_calculation": ["HSE06 single point, 2 runs (30 atoms, 9 k-points, spin-polarised): 17 to 37 s each on 16 vCPUs (AMD EPYC).", "HSE06 single point, 5 runs (59 atoms, 9 k-points, spin-polarised, charged cell): 3.4 to 5.1 min each on 32 vCPUs (AMD EPYC), summing to 21 min.", "r²SCAN+U single point (30 atoms, 9 k-points, spin-polarised): 12 s on 4 vCPUs (AMD EPYC).", "r²SCAN+U single point, 15 runs (59 atoms, 9 k-points, spin-polarised, charged cell): 51 s to 1.7 min each on 16 vCPUs (AMD EPYC), summing to 17 min.", "The learned potential PET-OMat, relaxations and nudged elastic bands for a vacancy's hops, then single points of the smaller cell in MACE-MPA-0 (59 atoms, at least 3 paths, minima and saddles relaxed again with 299 atoms): 6.2 min on 16 vCPUs (AMD EPYC).", "The learned potential PET-OMat, finite-difference Hessian to precondition DFT's steps, 2 runs (59 atoms): 51 to 54 s each on 4 vCPUs (AMD EPYC).", "Together these used 18 vCPU-hours."]}}